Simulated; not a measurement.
{"formula": "V5MnRu2", "space_group": "I4/mmm", "property": "Bader charges", "method": {"name": "r²SCAN, with Bader's analysis of the density", "program": "our DFT code", "known_error": "In our tests on over 100 crystals, our DFT code's and VASP's mean charges of an element differed by 0.01 e in the median, and by about 0.3 e at most, in perchlorates, where our DFT code's match a calculation with all the electrons."}, "notes": ["Sites are numbered by element in the order of the structure's list, and are given only where an element's atoms differ by 0.05 e or more.", "A Bader charge is not an oxidation state: in a salt it's usually smaller, and in an alloy it also counts how the atoms share the space.", "Our own script averages the atoms' charges, and gives any maximum of the density on a bond between two like atoms of a non-metal or metalloid to those atoms.", "Electrons between the atoms, as in an electride, count as an atom's unless the density has a maximum there.", "The remaining notes are on the crystal's structure and ground state.", "r²SCAN can give a metal moments that are too large, or that the real one lacks, and can choose the wrong order."], "values": {"mean_charges_e": {"V": 0.66, "Mn": -0.83, "Ru": -1.25}, "charges_of_unlike_sites_e": {"V1": 0.27, "V2": 0.76}, "mean_basin_volumes_Å3": {"V": 10.7, "Mn": 14.6, "Ru": 17.9}}, "structure": {"cell": {"a": 4.177, "c": 11.885}, "sites": [["V", "2a", 0, 0, 0], ["V", "8g", 0, 0.5, 0.1213], ["Mn", "2b", 0, 0, 0.5], ["Ru", "4e", 0, 0, 0.2509]], "relaxed_in": "r²SCAN", "starting_structure": "a calculated one from the Alexandria database"}, "ground_state": {"method": "r²SCAN", "program": "our DFT code", "energy_above_hull_meV_per_atom": 35, "magnetic_order": "ferrimagnetic"}, "run_times": {"this_property": ["Our DFT code, r²SCAN single point with Bader charges (8 atoms, 864 k-points, spin-polarised): 1.7 min on 4 vCPUs (AMD EPYC)."]}}